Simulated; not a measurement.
{"what": "Modifying a surface, as before an etch: added H, on a rearranged form of bare C54-TiSi₂(001)", "coverage": "1 H atom in the cell, which is 0.6 per nm², or 1/8 for each (1×1) cell of the unreconstructed face", "series": "The coverage changes, through 1, 6, 8, 12, 18, 24 and 36 in the cell.", "method": "Plane-wave PAW DFT in our DFT code, with a smooth cutoff centred on 570 eV, a Γ-centred 3×3 mesh, a dipole correction, and Gaussian smearing of 0.2 eV, extrapolated to zero. Slabs and gases were relaxed in r²SCAN+rVV10. RPBE and rev-vdW-DF2 are single points on the r²SCAN+rVV10 structures and lattice, and of those only rev-vdW-DF2 has dispersion. The cell keeps the untreated lattice, so a modified layer can be strained. Energies have no zero-point, thermal or spin–orbit terms, and none is a barrier. Each slab's energy had a search for lower electronic states, spin-polarised ones included. Each gas is the lowest of a few shapes, in each functional's own lowest spin, which needn't be the measured ground state.", "starting_surface": "Ti₃₂Si₆₄, over 156.7 Å². The slab was cut from the bulk crystal, with 4 atomic layers. The lowest 2 are held at the bulk's places. This four-layer slab takes a slight (2×1) distortion, which is calculated and not a measured one. All that, and any count in its name, describes the surface as it was first made. A further search with nothing added, on learned potentials and then in DFT, found a rearranged form, which is the start here. Its energy against the first, in eV a cell, is -1.05 in r²SCAN+rVV10, -0.67 in RPBE and -0.69 in rev-vdW-DF2. Back bonds broken: 12 Si–Ti and 5 Si–Si. New ones: 1 Ti–Ti, 6 Si–Si and 7 Si–Ti. Atoms other than H, N, O, S and halogens that lie over 1.2 Å from the first places that they best match: 5 Si (up to 3.8 Å; 1 lifted, by up to 1.5) and 2 Ti (up to 3.9 Å). Its top, from which heights count, lies 1.5 Å above the first form's. A real surface needn't have this form.", "search": "Basin hopping with short anneals, on the learned potentials PET-MAD-XS and PET-MAD-S (1.6), which have no spin, tried 5,111 structures, with the added atoms on the surface, in its bonds and beneath it. The lowest from a search that began on the surface as it was first made was a start and a candidate too. The lowest structures with other added elements were also tried here, first on a learned potential. The surface's own atoms could move, but none was added or lost. A structure didn't count if a molecule had come off (but for a hydride that hydrogen bonds hold), if two like added atoms had bonded, if one lay among the held atoms, or if it stood over 6 Å above the starting top. DFT calculated 18 of them and relaxed 10, with PET-MAD-S choosing the optimiser's steps. DFT ranked them without spin, apart from the few that had a search for lower states. The lowest in this cell needn't be the real surface's form, nor one that it can reach.", "known_errors": "This surface's values haven't been checked against measurements. On elemental metals, r²SCAN+rVV10 overbound 14 measured adatoms by a mean 12% of their bonds (0.41 eV), and RPBE erred by 5%. Against nine measured enthalpies of reactions among main-group gases, the bare electronic energies were off by a mean 2% (0.16 eV) in r²SCAN+rVV10, 8% in RPBE, 5% in rev-vdW-DF2 and 2% in HSE06. Against four of tungsten's fluorides, which also lack spin–orbit coupling, r²SCAN+rVV10 overbound by a mean 7% (0.9 eV). Removal energies haven't been checked against measurements, and aren't etch rates. They can jump by several eV between coverages, with how well the hole heals. Of about 1,600 whose remaining atoms another calculation also reached, a fifth were over 10% lower with the rest in its lowest known form. RPBE's removal energies can be far below the others'. In one test each on Si, TiN and HfO₂, relaxing the slabs in RPBE at its own volume raised them by 1, 5 and 19% (up to 0.65 eV), which closed under a fifth of that difference. A second search, twice as hard and from another seed, ended over 0.05 eV a cell above or below the first in 3 of 78 plain overlayers, and in 33 of 76 rebuilt layers. Those 33 differed by a median 3% of the mean reaction energy (0.04 eV), and four by over 10%. On the same structures and one k-point, VASP differed from our DFT code by a mean 0.7% in both 173 reaction energies (0.01 eV) and 100 removal energies (0.03 eV).", "lowest_structure_in_r²SCAN+rVV10": "The added atoms lie on the surface, and break none of its back bonds.", "reaction_energies_eV (negative is downhill)": [{"reaction": "1/2 H₂(g) → H(surface)", "mean_from_the_starting_surface": {"r²SCAN+rVV10": -0.37, "RPBE": -0.13, "rev-vdW-DF2": -0.27}, "methods_on_its_sign": "they agree"}, {"reaction": "H(g) → H(surface)", "mean_from_the_starting_surface": {"r²SCAN+rVV10": -2.71, "RPBE": -2.42, "rev-vdW-DF2": -2.7}, "methods_on_its_sign": "they agree"}], "taking_off_an_atom": {"about": "The energy to take one atom of the surface into the gas, alone or with ligands from within 5 Å. PET-MAD-S ranked up to 12 unlike atoms that have enough within that reach, mostly with only their own and the nearest others, and DFT relaxed what the easiest of those left behind. That had no further search, so each value is an upper bound on its reaction's energy in this cell. A lone atom was taken from a modified site. Bonds and moves are net changes, since a like atom can drop into the hole. Only these products were tried.", "from_this_surface": [{"leaves_as": "Ti(g)", "its_unpaired_electrons_in_r²SCAN+rVV10": 4, "energy_eV": {"r²SCAN+rVV10": 6.91, "RPBE": 6.61, "rev-vdW-DF2": 7.24}, "methods_on_the_sign": "they agree", "bonds_cut": {"Si–Ti": 6, "Ti–H": 1}, "atoms_tried": 1, "largest_move_of_the_rest_Å": 0.7}], "from_the_starting_surface": [{"leaves_as": "Ti(g)", "its_unpaired_electrons_in_r²SCAN+rVV10": 4, "energy_eV": {"r²SCAN+rVV10": 6.74, "RPBE": 6.46, "rev-vdW-DF2": 7.1}, "methods_on_the_sign": "they agree", "bonds_cut": {"Ti–Ti": 1, "Si–Ti": 6}, "atoms_tried": 8, "largest_move_of_the_rest_Å": 0.59}]}, "the_modified_layer": {"about": "All in r²SCAN+rVV10, as means over each group. For the surface's own atoms, two numbers are the values before and after the modification. Bonds are judged by distance. A back bond joins two of the starting surface's atoms, other than H and terminal groups, and counts as broken once it's 25% longer or another atom has gone into it. ICOHP (more negative for a stronger covalent bond, and not a bond energy) and the bond order ICOBI come from our DFT code's own, still provisional projection, and compare only between bonds of the same elements. Bader's charges are left out where their basins are in doubt. Löwdin's depend on the projection, and show only trends.", "added_atoms": [{"atoms": "1 H, bonded to 1 Si and 1 Ti", "height_over_those_Å": 0.91, "Bader_charge_e": -0.7, "Löwdin_charge_e": -0.1, "H–Ti": {"length_Å": 2.113, "ICOHP_eV": -0.87, "ICOBI": 0.14}, "H–Si": {"length_Å": 1.563, "ICOHP_eV": -5.1, "ICOBI": 0.69}}], "lowest_and_highest_added_atom_over_the_starting_top_Å": [-0.72, -0.72], "mean_distance_to_the_nearest_like_added_atom_Å": {"H": 12.55}, "the_surface's_atoms": [{"atoms": "1 Si, bonded to 1 H of the added atoms", "rise_Å": -0.17, "Bader_charge_e": [-0.52, 0.14], "change_of_Löwdin_charge_e": 0.24, "back_bonds_an_atom": {"before": 6.0, "kept": 6.0}, "kept_back_bonds": {"to": "Si, Ti", "length_Å": [2.619, 2.604], "ICOHP_eV": [-2.54, -2.47], "ICOBI": [0.467, 0.418]}}, {"atoms": "1 Ti, bonded to 1 H of the added atoms", "rise_Å": -0.03, "Bader_charge_e": [1.26, 1.27], "change_of_Löwdin_charge_e": 0.02, "back_bonds_an_atom": {"before": 6.0, "kept": 6.0}, "kept_back_bonds": {"to": "Si", "length_Å": [2.609, 2.642], "ICOHP_eV": [-2.02, -1.85], "ICOBI": [0.438, 0.393]}}], "broken_back_bonds_in_the_cell": 0}, "levels_eV": {"work_function_before_and_after": {"r²SCAN+rVV10": [4.5, 4.44], "RPBE": [4.3, 4.24], "rev-vdW-DF2": [4.58, 4.53]}, "its_change": {"r²SCAN+rVV10": -0.06, "RPBE": -0.06, "rev-vdW-DF2": -0.06}}, "other_structures": {"others_that_r²SCAN+rVV10_relaxed_to_within_0.01_to_0.2_eV_a_cell": 6, "some_with_other_sites_or_bonds (which needn't be the next lowest)": [{"r²SCAN+rVV10_energy_above_this_one_eV_a_cell": 0.04, "added_atoms": "1 H bonded to 1 Si and 1 Ti. Broken bonds of the surface's own: 3. New ones: 3."}]}, "structure": {"about": "Relaxed in r²SCAN+rVV10, in Cartesian Å, and without its 48 deepest atoms.", "cell": [[12.547, 0.0, 0.0], [-1.763, 12.492, 0.0], [0.0, 0.0, 26.0]], "added": ["H 11.19 4.50 9.25"], "others": ["Si 4.25 10.23 9.98", "Si 7.50 4.05 9.20", "Si 0.04 11.58 9.19", "Si 7.79 9.99 9.13", "Ti 2.50 11.65 8.47", "Ti 10.33 10.10 8.47", "Si 8.61 7.92 8.46", "Ti 5.74 8.62 8.45", "Si 6.75 6.15 8.45", "Ti 5.01 4.03 8.43", "Si 0.47 9.44 8.41", "Si 3.03 9.08 8.39", "Si 11.24 7.56 8.39", "Ti 6.83 1.67 8.38", "Si 5.54 11.41 8.37", "Ti 9.53 5.45 8.36", "Si 4.06 6.45 8.35", "Si 2.27 4.62 8.34", "Ti 8.18 12.36 8.33", "Ti 1.38 7.05 8.33", "Si -0.22 5.04 8.32", "Si 9.27 2.61 8.26", "Si 4.25 1.64 8.23", "Si 12.48 0.13 8.19", "Si 0.10 3.54 6.40", "Ti 7.22 4.64 6.38", "Ti -0.06 10.99 6.36", "Ti 8.08 9.40 6.35", "Si 5.35 9.98 6.32", "Ti 2.80 3.11 6.32", "Si 3.41 0.48 6.32", "Si 10.78 8.83 6.30", "Si 9.75 11.44 6.29", "Si 5.49 2.61 6.29", "Si 9.95 4.08 6.29", "Ti 10.83 1.55 6.29", "Si 6.34 7.29 6.29", "Si 2.73 10.40 6.28", "Si 0.99 1.17 6.28", "Si 8.93 6.79 6.28", "Si 4.51 5.22 6.27", "Ti 6.17 0.05 6.26", "Ti 3.60 7.82 6.26", "Si 0.86 8.37 6.24", "Si 1.82 5.71 6.24", "Ti 11.65 6.25 6.23", "Si 8.09 1.98 6.22", "Si 7.16 11.99 6.18"]}, "run_times": ["r²SCAN+rVV10 relaxation of the starting surface in our DFT code, with other functionals' single points, 2 runs (96 atoms): 1,681 to 2,673 s each on 16 vCPUs (AMD EPYC, Intel Xeon).", "r²SCAN+rVV10 relaxations of a gas in our DFT code, with other functionals' single points, 3 runs (1 to 2 atoms): 29 to 350 s each on 8 vCPUs (AMD EPYC).", "r²SCAN+rVV10 relaxations with the treatment undone, in our DFT code (96 atoms): 451 s on 32 vCPUs (AMD EPYC).", "r²SCAN+rVV10 relaxations of the surfaces that products leave behind, in our DFT code, with other functionals' single points, 2 runs (95 to 96 atoms): 1,564 to 4,772 s each on 32 vCPUs (Intel Xeon).", "basin hopping on the learned potentials PET-MAD-XS and PET-MAD-S (1.6), 3 runs (97 atoms): 880 to 912 s each on 16 vCPUs (AMD EPYC, Intel Xeon).", "r²SCAN+rVV10 relaxations of a coverage's candidates in our DFT code, with other functionals' single points (97 atoms): 4,990 s on 32 vCPUs (Intel Xeon).", "relaxations with a learned potential, and not DFT (97 atoms): 1 s on one shared H100."]}